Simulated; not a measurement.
{"formula": "FeIrCuZn", "space_group": "I-4m2", "property": "magnetic ground state among collinear orders", "method": {"name": "r²SCAN", "program": "dft", "known_error": "On metals of V to Ni other than oxides and halides in our tests, it told rightly whether a magnet has a net moment or is an antiferromagnet in 82 of 96, made strong magnets' net moments 14% too large on average, and gave moments to 13 of 22 that have no magnetic order. Its competing phases and elements may have used any of our builds. Put on one zero, their energies agreed within 0.13 meV per atom in nine of ten, but about one magnetic run in fifty ended in another state."}, "notes": ["The moments are spins alone, and a site's is that within a sphere whose radius is about 0.4 of its atom's shortest bond.", "The values with spin–orbit coupling rest on a further run, with no atom moved and the spins started along c. All the others leave it out.", "r²SCAN puts the magnetic metals Cr, Fe and Co too low in energy beside many of their compounds, so one that has been made can seem unstable, most of all where that element is among its competing phases.", "Plain r²SCAN's moments in the antiferromagnetic metals that we tested were about right where the measured ones are large, but 1 to 2 μB too high where those are about 2 μB or less. Plain r²SCAN also gives moments, small or large, to many metals that have no magnetic order."], "caution": "Some of these results are doubtful; see the notes after them.", "values": {"magnetic_order": "antiferromagnetic", "kind_of_order_is_decided_in_this_method": false, "net_moment_μB_per_formula_unit": 0.0, "site_moments_μB": {"Fe": [3.21, -3.21]}, "with_spin_orbit": {"sizes_of_spin_moments_μB": {"Fe": 3.19}}, "without_it_on_the_same_k_points": {"sizes_of_spin_moments_μB": {"Fe": 3.2}}, "list_of_orders": [{"order": "parallel spins", "energy_meV_per_magnetic_atom": 0}, {"order": "spins opposed in half of the Fe–Fe pairs at 4.19 Å and all at 5.92 Å", "energy_meV_per_magnetic_atom": 11.3}, {"order": "the ground state's order (spins opposed in 2/3 of the Fe–Fe pairs at 4.19 Å and none at 5.92 Å)", "energy_meV_per_magnetic_atom": 23}, {"order": "spins opposed in 1/4 of the Fe–Fe pairs at 4.19 Å and half at 5.92 Å", "energy_meV_per_magnetic_atom": 34}]}, "structure": {"cell": {"a": 4.281, "c": 5.663}, "sites": [["Fe", "2a", 0, 0, 0], ["Ir", "2c", 0, 0.5, 0.25], ["Cu", "2d", 0, 0.5, 0.75], ["Zn", "2b", 0, 0, 0.5]], "relaxed_in": "r²SCAN", "starting_structure": "a calculated one from the Open Quantum Materials Database"}, "ground_state": {"method": "r²SCAN", "program": "dft", "energy_above_hull_meV_per_atom": 83}, "notes_on_the_results": {"notes": ["By their coarse meshes of k-points, the list's energies can be several meV off.", "In a separate calculation of its elastic constants at 0 K, a strain lowered the structure's energy, so it came out mechanically unstable. These values are for it undistorted.", "The crystal's relaxation began in space group F-43m with 4 atoms in the primitive cell, and didn't keep that symmetry.", "The magnetic order is undecided, since the lowest states are too close to rank with confidence. One of them has a net moment of 3.6 μB per formula unit, and the values are for another. Spins are opposed in all of the Fe–Fe pairs at 4.15 Å and in none at 4.28 Å. The spins form alternating (001) layers, 2.8 Å apart. In the usual cubic axes of the undistorted crystal, they are (100) layers.", "This is the lowest state found from eight collinear starts. The list's distances and energies, per Fe, are from rougher runs with fewer k-points, on the structure relaxed from parallel spins. With the two compared states relaxed and with the full k-points, this state lies 1.7 meV per Fe below parallel spins. The list leaves out further states, from +39 up.", "This order ends lower than in the list, after a relaxation that strains the crystal by up to 4.4%."]}}